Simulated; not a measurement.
{"formula": "Ir3Te4Se2", "space_group": "C2/m", "property": "relaxed structure and formation energy", "method": {"name": "r²SCAN", "program": "our DFT code", "known_error": "On compounds other than oxides and halides in our tests, it missed measured formation enthalpies by 0.06 eV per atom and volumes by 1.6% on average. Its competing phases and elements may have used any of our builds. Put on one zero, their energies agreed within 0.13 meV per atom in nine of ten, but about one magnetic run in fifty ended in another state."}, "notes": ["A learned potential took the relaxation's first steps, and DFT finished it. No distortion of lower symmetry was looked for, except any that an order of spins or orbitals brings, so the crystal may be unstable against one.", "The values with spin–orbit coupling rest on a further run, with no atom moved. All the others leave it out. In our tests on six compounds, our DFT code and VASP differed by 0.01 eV per atom on average in the coupling's effect on the formation energy.", "The hull is built from a list of measured and predicted phases of these elements, in the same method. Most of those were relaxed by a learned potential and then loosely by DFT, which in a few left the potential's cell as it was.", "In our tests the cohesive energies of 22 transition metals missed by 0.4 eV per atom on average, and a compound carries its elements' errors in proportion.", "The states at the Fermi level are averaged over about 0.1 eV.", "A label such as Ir1 counts that element's sites, in the structure's order.", "The formation energy is relative to fcc Ir, trigonal Te and trigonal Se.", "Our list of phases has no other structure of this formula, so none was compared."], "structure": {"cell": {"a": 19.572, "b": 3.942, "c": 5.279, "beta": 92.43}, "sites": [["Ir", "2a", 0, 0, 0], ["Ir", "4i", 0.341, 0, 0.5138], ["Te", "4i", 0.2201, 0, 0.7408], ["Te", "4i", 0.4547, 0, 0.2789], ["Se", "4i", 0.1191, 0, 0.2138]], "relaxed_in": "r²SCAN", "before_relaxation": {"source": "a calculated one, made by putting other elements into a structure from the Materials Project or the Crystallography Open Database and relaxing it with the learned potential PET-OMat", "space_group": "C2/m", "cell": {"a": 19.662, "b": 3.978, "c": 5.303, "beta": 92.33}, "sites": [["Ir", "2a", 0, 0, 0], ["Ir", "4i", 0.3415, 0, 0.5126], ["Te", "4i", 0.2202, 0, 0.7411], ["Te", "4i", 0.455, 0, 0.2779], ["Se", "4i", 0.1191, 0, 0.2152]]}}, "values": {"formation_energy_eV_per_atom": -0.372, "energy_above_hull_meV_per_atom": 0, "cohesive_energy_eV_per_atom": 4.32, "band_gap_eV": 0.0, "states_at_fermi_level_per_eV_per_atom": 0.17, "unenhanced_sommerfeld_coefficient_mJ_per_K2_per_mol_of_atoms": 0.41, "density_g_per_cm3": 10.16, "volume_Å3_per_atom": 22.61, "magnetic_order": "none", "formation_energy_with_spin_orbit_eV_per_atom": -0.356, "band_gap_with_spin_orbit_eV": 0.0, "states_at_fermi_level_with_spin_orbit_per_eV_per_atom": 0.18, "dimensions_of_bonding": 3, "is_polar": false, "nearest_neighbours_Å": {"Ir–Se": 2.54, "Ir–Te": 2.59}, "neighbours": {"Ir1": "2 Se at 2.55 Å and 4 Te at 2.64 Å [IrSe₂Te₄ octahedron, angles 83 to 97°]", "Ir2": "2 Se at 2.54 Å and 4 Te (1 at 2.59, 2 at 2.64 and 1 at 2.70 Å) [IrSe₂Te₄ octahedron, angles 80 to 102°]", "Te1": "3 Ir (2 at 2.64 and 1 at 2.70 Å)", "Te2": "3 Ir (1 at 2.59 and 2 at 2.64 Å) and 1 Te at 2.87 Å", "Se": "3 Ir (2 at 2.54 and 1 at 2.55 Å)"}, "shortest_distances_of_other_pairs_Å": {"Ir–Ir": 3.94}, "lowest_mixture_of_other_formulas": [{"formula": "IrTe2", "space_group": "Pnma", "share_of_atoms": 0.667, "formation_energy_eV_per_atom": -0.346, "structure_is_from": "the Materials Project"}, {"formula": "IrSe2", "space_group": "Pnma", "share_of_atoms": 0.333, "formation_energy_eV_per_atom": -0.416, "structure_is_from": "the Materials Project"}], "energy_above_that_mixture_meV_per_atom": -3}, "notes_on_the_results": {"notes": ["Through its 4 Te and 2 Se, Ir1 shares edges with 2 Ir, and corners with 8 Ir (Ir–Se/Te–Ir 120 to 126°). Through its 4 Te and 2 Se, Ir2 shares edges with 4 Ir, and corners with 4 Ir (Ir–Se/Te–Ir 120 to 126°).", "The IrTe₂ in the mixture lies 37 meV per atom below a measured form, which is in space group P-3m1 (COD 9009106).", "The relaxed crystal is itself among the listed phases, one from OQMD.", "No lower state came from starting with parallel spins."]}, "run_times": {"relaxation_and_ground_state": ["The learned potential PET-MAD, first guess at the structure, which DFT may not use (9 atoms): 12 s on 4 vCPUs (AMD EPYC).", "Our DFT code, r²SCAN single point, 2 runs (9 atoms): 12 s (48 k-points, spin-polarised) and 12 s (160 k-points, light settings) on 4 vCPUs (AMD EPYC).", "Our DFT code, r²SCAN single point, 3 runs (9 atoms): from 9 s (160 k-points, spin-polarised, light settings) to 15 s (450 k-points) on 16 vCPUs (AMD EPYC), summing to 35 s.", "Our DFT code, r²SCAN relaxation (9 atoms, 200 k-points, 6 steps): 14 s on 16 vCPUs (AMD EPYC).", "Our DFT code, r²SCAN single point with band energies (9 atoms, 240 k-points, bands at 325 k-points): 23 s on 16 vCPUs (AMD EPYC).", "Our DFT code, r²SCAN single point with density of states (9 atoms, 120 k-points, 960-point k-mesh for the density of states): 13 s on 16 vCPUs (AMD EPYC).", "Our DFT code, r²SCAN+SOC single point with density of states (9 atoms, 120 k-points, 960-point k-mesh for the density of states): 49 s on 16 vCPUs (AMD EPYC).", "Together these used 38 vCPU-minutes."]}}